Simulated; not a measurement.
{"title": "H• breaking the last Si–O back bond of (*O)SiF₃, from the O side, on α-quartz SiO₂(0001) with 9.7 geminal silanols per nm² (after 1 HF)", "sort": "a radical's attack on the last back bond", "process": "chemical etching, by neutral molecules or atoms in a vacuum, with no ions, light or solvent", "equation": "(*O)SiF₃ + H(g) → *OH + SiF₃(g)", "notation": "A star marks an atom that is bound to the rest of the solid, a dot a dangling bond, and (g) one molecule or atom in the gas.", "surface": "α-quartz SiO₂(0001) with 9.7 geminal silanols per nm². On the reacting Si atom, F and F took the place of OH and OH. The surface had already been through (*O)₂SiF₂ + HF(g) → (*O)SiF₃ + *OH. Each earlier step gave the lowest such product that a search found, whatever its barrier.", "molecules": ["H, hydrogen atom"], "series": [{"series": "A radical breaks one of a surface atom's bonds (the etchant: H; the surface: α-quartz SiO₂(0001) with 9.7 geminal silanols per nm²; the site: 1; the bond: to *O (a back bond); the atom's end groups: F₃; the atom's bonds to the solid: 1; the earlier steps: 1 × HF)", "what_changes": "the atom that the radical attacks", "here": "its neighbour"}, {"series": "A radical breaks one of a surface atom's bonds (the etchant: H; the atom's end groups: F₃; the atom's bonds to the solid: 1; the atom that the radical attacks: its neighbour; the earlier steps: 1 × HF; the kind of bond: one to the solid)", "what_changes": "the surface and its site", "here": "α-quartz SiO₂(0001) with 9.7 geminal silanols per nm²; site 1; (*O)SiF₃; bond to *O (a back bond)"}, {"series": "A radical breaks one of a surface atom's bonds (the etchant: H; the surface: α-quartz SiO₂(0001) with 9.7 geminal silanols per nm²; the site: 1; the atom's end groups at first: F₂; the atom that the radical attacks: its neighbour; the kind of bond: one to the solid; the earlier steps' gas: HF)", "what_changes": "the number of earlier steps on that atom", "here": "1, (*O)SiF₃, bond to *O (a back bond)"}], "method": {"slab": "The slab was cut from the bulk crystal, with five planes of Si. Its lowest layers are held at the bulk's places, and their cut bonds are capped with OH. Its top was annealed with the learned potential PET-MAD-S 1.6, and r²SCAN+rVV10 then chose among several forms. For this record DFT relaxed all but the 56 held atoms of the slab's 147 (Si₃₅H₂₇O₈₂F₃), in a periodic cell of 12.88 by 12.88 Å at 120° (1.44 nm²) that is 25 Å high. The cell's sides and the held atoms' places were set beforehand, with our DFT code, another plane-wave PAW code.", "dft": "Plane-wave PAW DFT in VASP 6.6.1, with a cutoff of 500 eV, the Γ point alone, Gaussian smearing of 0.01 eV and a dipole correction. Each gas is one molecule in a box, at the same cutoff. The PAW datasets are VASP's F_GW_new, H_GW, O_GW_new and Si, whose projectors are applied in real space on slabs. Structures were converged on r²SCAN+rVV10's own forces, to 0.03 eV/Å unless a doubt says otherwise, by our optimiser, in which a learned potential only chooses the next point. Each energy is then a single point from a fresh start, with its total moment held at a whole number. Where a closed shell on a slab had orbitals that polarise easily, or a narrow gap, a start with opposed moments was tried too, and a triplet if that won, if the gap was narrow or, in r²SCAN+rVV10, if one atom had filled and empty levels close together. A molecule with a small gap was tried at other total moments. Other methods began from r²SCAN+rVV10's moments, and on a slab kept an open shell's total. The lowest state is given, and that search can miss a lower one. The values in HSE06-D3(BJ), rev-vdW-DF2 and RPBE are such single points on r²SCAN+rVV10's structures, and not those methods' own minima or saddles. RPBE has no dispersion term, so can put a state that dispersion binds, as it does a large adsorbed molecule, far too high. Short launches in RPBE start each run, seed its spins, and print the charges of r²SCAN+rVV10's orbitals, which they then hold still. Their energies and forces, of which VASP can warn, aren't used. HSE06's exact exchange is on VASP's coarser grid (PRECFOCK = Fast), which by an estimate puts about 1% of such cases off by 0.02 to 0.05 eV, or over 10% of a small value.", "search": "Paths were searched with the potential PET-MAD (PET-MAD-S 1.6, learned from r²SCAN without spin), with D3(BJ) added. From 1 choice of reacting atoms it relaxed 128 poses with the bonds half made, tried to climb from 26 of them to saddles, and drove the bonds from 42 other starts, and found 0 paths. 2 of the lowest paths were then tried in DFT. A path, or another reaction altogether, may exist. Beside those counts, a second search from 40 new starts, with another learned potential, offered DFT two further paths. Paths that begin after some other reaction were refused. The lowest product was also sought by a second search, from new starts. In a further try DFT led the etchant to the bond along 5 open lines, which PET-MAD had helped to choose. On a line, one of the etchant's atoms was held near points 0.2 Å apart while the rest relaxed roughly, and was then let go. Saddles were sought freely from the humps of any line that ended as asked. Of 5 starts, none gave the step's new bonds with no other change, and none took the etchant to another atom or bond.", "zero_point_terms": "They are harmonic, from the vibrations of 7 atoms at and around the reacting bonds, with all the others held. DFT's are from central differences of 0.03 Å, which soften the turning of an X–H, so that a free H₂'s or HF's reads up to about 200i cm⁻¹. "}, "known_errors": ["For five abstractions of H from silanes and germane by H or Br atoms in the gas, whose measured activation energies are 0.03 to 0.22 eV, r²SCAN+rVV10 and HSE06-D3(BJ) gave no barrier, and CCSD(T) on r²SCAN+rVV10's paths was 67% too low, so all missed our mark. The highest step of one atom's removal didn't predict the measured activation energies of eight whole etches of Si and SiO₂, and missed our mark. Three of those, all by halogens or their atoms, had a stage for which no path to a stable product was found, and the other five were off by 0.8 eV on average (about 80%). These checks, and any counts of repeated searches, are from calculations in our DFT code, another code. The quickest 26 of 28 steps that were searched afresh in both codes had the same sort of outcome, though in one a search found only a part of the path. Their r²SCAN+rVV10 barriers and other energies differed by a mean 0.018 eV (under 2%), and by at most 0.05 eV but for two reaction energies (0.13 and 0.28 eV), whose searches probably found different products. The other 2 weren't compared.", "In a random 44 steps with a whole barrier, a harder search from another seed moved that by a mean 0.04 eV (3%), and lowered no highest saddle by over 0.05 eV, but in two it found only a barrier 0.3 or 0.5 eV (5 or 48%) higher. Of eight with a partial or stray path, it lowered one by 1.05 eV (75% of those barriers' mean). Of 11 with no barrier, it gave a saddle in one. ", "Energies are electronic ones, extrapolated to no smearing, with no zero-point, thermal or entropy terms and no spin–orbit coupling. They hold for this slab and coverage, and the slab's size wasn't varied for this case.", "A surface that earlier steps prepared may not be in its lowest form. ", "So the lack of a path doesn't show that this step is hard."], "doubts": ["Semilocal DFT spreads an unpaired electron too widely, which usually lowers a radical's barriers, and can remove them."], "reacting_bonds": {"mechanism_searched": "The radical binds to O, and the bond parts. An attack on the bond's other atom is another step.", "where_the_product's_search_began": "directly", "bonds_to_form": ["O78–H148"], "bonds_to_break": ["Si85–O78"]}, "outcome": "No path for this step was found, so the barrier is unknown. The search ended thus: “The search hadn't ended after 366 DFT calculations.” The product is the lowest that a separate search with the potential found, relaxed by DFT.", "values": [{"quantity": "barrier", "definition": "No path was found.", "eV": null}, {"quantity": "reaction energy", "definition": "The energy of the products apart less that of the reactants apart. It's negative where the step releases energy.", "eV": {"r²SCAN+rVV10": 0.81, "HSE06-D3(BJ)": 0.71, "rev-vdW-DF2": 0.39, "RPBE": -0.43}, "agreement": "The slab's 3 methods with dispersion agree on the sign, and span 0.42 eV, or 52% of r²SCAN+rVV10's value. RPBE, without dispersion, has the opposite sign to r²SCAN+rVV10.", "zero_point_term_to_add_eV": {"r²SCAN+rVV10": 0.22}}], "states": {"about": "All of these are r²SCAN+rVV10's, unless a key names another method. An atom's number is its place in the cell, and a bonded neighbour is any atom within about 1.3 times the sum of the covalent radii, which at a saddle can be a mere contact. Stiff vibrations are the harmonic ones above 1300 cm⁻¹, of the atoms around the reacting bonds alone. An atom's moment is that within its Voronoi cell. A slab's gap and edges are those of the whole thin slab at its k-points, surface states and underside included, so they aren't the material's own. Where a molecule has no bound empty level, its LUMO is a state of its box. The dipole is the whole cell's, and is positive where its positive end is on top. Bader's charges are from VASP's smooth valence density, in basins that critic2 found, and in tests lay up to 0.23 e from those of our DFT code (about 6% of Si's, and 10% of H's). ", "in_order": [{"state": "the surface before the step", "is": "a minimum", "lengths_Å": {"Si85–O78": 1.58}, "bonded_neighbours_Å": {"O78": "Si85 1.58, Si66 1.62", "Si85": "F145 1.57, F146 1.58, F144 1.60, O78 1.58"}, "bader_charges_e": {"O78": -1.63, "Si85": 3.29}, "gap_eV": {"r²SCAN+rVV10": 6.26, "HSE06-D3(BJ)": 7.45}, "band_edges_from_the_vacuum_eV": {"r²SCAN+rVV10": {"highest_filled": -8.18, "lowest_empty": -1.92}, "HSE06-D3(BJ)": {"highest_filled": -9.12, "lowest_empty": -1.66}}, "dipole_e_Å": -0.07, "angles_deg": {"Si85–O78–Si66": 161}}, {"state": "the arriving gas", "is": "an atom of H", "bonded_neighbours_Å": {"H148": "none"}, "bader_charges_e": {"H148": 0.0}, "moments_muB": {"molecule": 1.0, "H148": 1.0}}, {"state": "the surface after the step", "is": "a minimum", "lengths_Å": {"O78–H148": 0.98}, "stiff_vibrations_per_cm": [3427], "bonded_neighbours_Å": {"O78": "H148 0.98, Si66 1.63", "H148": "O78 0.98"}, "bader_charges_e": {"O78": -1.5, "H148": 0.69}, "gap_eV": {"r²SCAN+rVV10": 6.25, "HSE06-D3(BJ)": 7.43}, "band_edges_from_the_vacuum_eV": {"r²SCAN+rVV10": {"highest_filled": -8.14, "lowest_empty": -1.88}, "HSE06-D3(BJ)": {"highest_filled": -9.07, "lowest_empty": -1.64}}, "dipole_e_Å": -0.02}, {"state": "the leaving gas", "is": "a molecule of SiF₃", "bonded_neighbours_Å": {"Si85": "F145 1.58, F146 1.58, F144 1.58"}, "bader_charges_e": {"Si85": 2.51}, "moments_muB": {"molecule": 1.0, "Si85": 0.77}, "homo_lumo_gap_eV": {"r²SCAN+rVV10": 3.09, "HSE06-D3(BJ)": 3.75}}]}, "structures": {"about": "Positions in Å of the reacting groups and the atoms that hold them, with the vacuum along +z. The minima and saddles are r²SCAN+rVV10's. The slab is periodic in its plane, so two bonded atoms may be printed a cell apart.", "the surface before the step": "Si66 4.15 0.95 12.48; O78 3.81 -0.02 13.74; Si85 3.01 -0.79 14.86; F144 3.99 -0.86 16.12; F145 2.75 -2.31 14.56; F146 1.77 -0.02 15.46", "the surface after the step": "Si66 4.17 0.89 12.50; O78 3.84 -0.17 13.70; H148 2.97 -0.62 13.59"}, "run_times": ["r²SCAN+rVV10 relaxation in VASP, with the learned potential PET-MAD choosing the steps (145 atoms): 900 s on 16 vCPUs (AMD EPYC).", "r²SCAN+rVV10 single point in VASP, after a rough start in RPBE, 11 runs (144 to 148 atoms): 269 to 824 s each on 32 vCPUs (AMD EPYC, Intel Xeon).", "search for the lowest product with the learned potential PET-MAD and D3(BJ), 2 runs (147 to 148 atoms): 450 to 991 s each on 16 vCPUs (AMD EPYC, Intel Xeon).", "r²SCAN+rVV10 relaxation in VASP, with the learned potential PET-MAD choosing the steps, 10 runs (144 to 148 atoms): 314 to 1,853 s each on 32 vCPUs (AMD EPYC, Intel Xeon).", "r²SCAN+rVV10 relaxation of a molecule in VASP, with the learned potential PET-MAD choosing the steps, 4 runs (1 to 4 atoms): 103 to 772 s each on 8 vCPUs (AMD EPYC).", "r²SCAN+rVV10 single point of a molecule in VASP, after a rough start in RPBE, 4 runs (1 to 4 atoms): 94 to 457 s each on 8 vCPUs (AMD EPYC).", "relaxations with the learned potential PET-MAD and D3(BJ) (147 atoms): 961 s on 8 vCPUs (AMD EPYC).", "search for the step's paths with the learned potential PET-MAD and D3(BJ) (148 atoms): 13,528 s on 16 vCPUs (AMD EPYC).", "starts for a second search with the learned potential PET-MAD and D3(BJ) (148 atoms): 850 s on 8 vCPUs (AMD EPYC).", "searches for saddles and their ends with a learned potential, and not DFT (148 atoms): 64 s on one shared H100.", "single points on a second search's paths with the learned potential PET-MAD and D3(BJ) (148 atoms): 291 s on 4 vCPUs (AMD EPYC).", "r²SCAN+rVV10 search for saddles and their ends in VASP, with the learned potential PET-MAD choosing the steps (148 atoms): 86,547 s on 32 vCPUs (Intel Xeon).", "first guesses at the step's saddles with the learned potential PET-MAD and D3(BJ) (148 atoms): 397 s on 16 vCPUs (Intel Xeon).", "relaxations with a learned potential, and not DFT (144 atoms): 25 s on one shared H100.", "checks of the proposed structures with the learned potential PET-MAD and D3(BJ) (148 atoms): 45 s on 8 vCPUs (Intel Xeon).", "rev-vdW-DF2 single point of a molecule in VASP, after a rough start in RPBE, 2 runs (1 to 4 atoms): 72 to 278 s each on 8 vCPUs (AMD EPYC).", "RPBE single point of a molecule in VASP, after a rough start in RPBE, 2 runs (1 to 4 atoms): 32 to 124 s each on 8 vCPUs (AMD EPYC, Intel Xeon).", "HSE06-D3(BJ) single point of a molecule in VASP, after a rough start in RPBE, 2 runs (1 to 4 atoms): 55 to 286 s each on 8 vCPUs (AMD EPYC).", "rev-vdW-DF2 single point in VASP, after a rough start in RPBE, 2 runs (144 to 147 atoms): 238 to 279 s each on 16 vCPUs (AMD EPYC, Intel Xeon).", "RPBE single point in VASP, after a rough start in RPBE, 2 runs (144 to 147 atoms): 195 to 216 s each on 16 vCPUs (AMD EPYC).", "HSE06-D3(BJ) single point in VASP, after a rough start in RPBE, 2 runs (144 to 147 atoms): 506 to 532 s each on 32 vCPUs (AMD EPYC, Intel Xeon).", "r²SCAN+rVV10 force constants by finite differences in VASP, 2 runs (144 to 147 atoms): 2,232 to 4,646 s each on 32 vCPUs (AMD EPYC).", "r²SCAN+rVV10 force constants by finite differences in VASP, 2 runs (1 to 4 atoms): 307 to 1,974 s each on 8 vCPUs (AMD EPYC).", "search for open lines to the bond with the learned potential PET-MAD and D3(BJ) (148 atoms): 480 s on 16 vCPUs (AMD EPYC).", "r²SCAN+rVV10 search for a direct attack in VASP, with the learned potential PET-MAD choosing the steps, 5 runs (148 atoms): 8,011 to 17,960 s each on 32 vCPUs (AMD EPYC)."]}